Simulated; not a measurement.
{"formula": "ScRu", "space_group": "Pm-3m", "property": "relaxed structure and ground state", "method": {"name": "r²SCAN", "program": "VASP 6.6.1", "in_general": "The crystal is relaxed with density functional theory in VASP, a plane-wave PAW code, using r²SCAN, a meta-GGA functional, with spin. DFT starts from a learned potential's guess (PET-MAD or PET-OMat) where that lies near the starting structure, and from the starting structure too where the guess goes far. A few collinear magnetic orders are tried wherever a moment survives, and the relaxation keeps the starting symmetry unless such an order lowers it. All this is at 0 K, for perfectly ordered crystals, without zero-point energy, spin–orbit coupling, a Hubbard U or long-range dispersion forces. VASP gives the energies, forces and stresses, and our own optimiser moves the atoms and the cell, with the stress corrected for the finite cutoff."}, "structure": {"cell": {"a": 3.194}, "sites": [["Sc", "1a", 0, 0, 0], ["Ru", "1b", 0.5, 0.5, 0.5]], "relaxed_in": "r²SCAN", "starting_structure": "a measured one from the Crystallography Open Database", "before_relaxation": {"space_group": "Pm-3m", "cell": {"a": 3.203}, "sites": [["Sc", "1a", 0, 0, 0], ["Ru", "1b", 0.5, 0.5, 0.5]]}}, "values": {"volume_Å3_per_atom": 16.29, "density_g_per_cm3": 7.44, "formation_energy_eV_per_atom": -0.559, "cohesive_energy_eV_per_atom": 5.71, "band_gap_eV": 0.0, "magnetic_order": "none"}, "measured": ["Measured at an unlisted temperature: a = 3.203 Å (Transactions of the Metallurgical Society of AIME 224, 1082, 1962; COD 1523180). The relaxed volume is 0.8% smaller."], "notes_on_the_results": {"notes": ["Relaxed ScRu: space group Pm-3m, 2 atoms in the primitive cell, 16.29 Å³ per atom, 7.44 g/cm³", "Neighbours: Sc has 8 Ru at 2.77 Å and 6 Sc at 3.19 Å. Ru has 8 Sc at 2.77 Å and 6 Ru at 3.19 Å.", "Formation energy: −0.559 eV per atom, from hcp Sc (space group P6_3/mmc, ferromagnetic in r²SCAN, unlike the real metal; the moments lower it by about 40 meV per atom) and hcp Ru (space group P6_3/mmc).", "Cohesive energy: 5.71 eV per atom, from free atoms. The elements' own are Sc 4.02, Ru 6.29. These all leave out spin–orbit coupling, which usually lowers a free atom's energy more than a bound one's, and so would probably lower the crystal's cohesive energy by up to about 0.11 eV per atom.", "Magnetism: no moments. No lower state came from starting with parallel spins.", "Band gap (r²SCAN): none, so it is a metal. The density of states at the Fermi level, averaged over about 0.1 eV, is 0.77 per eV per atom."]}, "run_times": {"this_calculation": ["VASP, r²SCAN single point, 3 runs (2 atoms, light settings): from 16 s (128 k-points, spin-polarised) to 49 s (1,372 k-points, spin-polarised) on 4 vCPUs (AMD EPYC), summing to 1.7 min.", "The learned potential PET-OMat, finite-difference Hessian to precondition DFT's relaxation, 2 runs (2 atoms): 11 to 15 s each on 4 vCPUs (AMD EPYC).", "VASP, r²SCAN relaxation, 2 runs (2 atoms): 54 s (3,456 k-points, 1 step) and 84 s (1,458 k-points, 2 steps) on 4 vCPUs (AMD EPYC).", "VASP, r²SCAN single point with band energies (2 atoms, 1,372 k-points, bands at 140 k-points): 66 s on 4 vCPUs (AMD EPYC).", "Together these used 22 vCPU-minutes."]}}